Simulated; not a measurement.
{"formula": "SrTaO2N", "space_group": "I4/mcm", "property": "quasiparticle band gap", "method": {"name": "G₀W₀ from r²SCAN, without phonons or spin–orbit coupling, but for the values that name the coupling", "program": "dft", "known_error": "In our tests on 47 oxides of early transition metals, G₀W₀ from r²SCAN was nearly always too wide: by 0.3 eV on average against ten band gaps, and by 1.2 against 37 edges of absorption. With Ti, V or Cr that is probably partly because our basis is incomplete."}, "notes": ["For the gap with spin–orbit coupling, each band edge is moved as the coupling moves it in r²SCAN.", "Excitons absorb light below this gap: by some tens of meV in a covalent semiconductor, by up to several tenths of an eV in an oxide, and by 1 to 4 eV where molecular ions or separate groups, such as NO₂⁻ or VO₄³⁻, hold them.", "The DFT code gives the quasiparticle levels, and our own scripts extrapolate them in plane waves and k-points and interpolate them onto a denser mesh of k-points.", "Coordinates of k are in the reciprocal axes of the conventional cell.", "The remaining notes are on the crystal's structure and ground state.", "A real form can lie above another if it is made at high pressure or temperature. DFT can also misrank two forms, as r²SCAN puts rutile above anatase, and hcp Co above bcc."], "caution": "The crystal's structure or ground state is in some doubt; see the notes after the results.", "values": {"band_gap_eV": 2.16, "gap_type": "direct, or nearly so", "valence_top_at": "Γ", "conduction_bottom_at": "Γ", "least_direct_gap_eV": 2.16, "numerical_error_eV": 0.06, "quasiparticle_weight_at_valence_top": 0.76, "quasiparticle_weight_at_conduction_bottom": 0.79, "gap_between_the_same_states_in_r²SCAN_eV": 1.31, "gap_between_the_same_states_with_bare_exchange_eV": 8.9, "band_gap_with_spin_orbit_eV": 2.07, "least_direct_gap_with_spin_orbit_eV": 2.07}, "measured": ["Measured: band gap 2.2 eV (perovskite).", "Measured: band gap 2.1 eV.", "Measured: optical gap 2.1 eV (perovskite, powder, from absorption onset wavelength, diffuse reflectance)."], "structure": {"cell": {"a": 5.621, "c": 8.191}, "sites": [["Sr", "4b", 0, 0.5, 0.25], ["Ta", "4c", 0, 0, 0], ["O", "8h", 0.2026, 0.7026, 0], ["N", "4a", 0, 0, 0.25]], "relaxed_in": "r²SCAN", "starting_structure": "a calculated one from the Materials Project"}, "ground_state": {"method": "r²SCAN", "program": "dft", "energy_above_hull_meV_per_atom": 48, "band_gap_eV": 1.2, "band_gap_with_spin_orbit_eV": 1.11, "magnetic_order": "none"}, "notes_on_the_results": {"notes": ["Other k-points, in another valley or along a flat band, lie so near an edge in energy that whether the gap is direct is too close to tell. Taken at face value, the conduction band is about as high at a point near k = (0.25, 0.25, 0) as at Γ.", "In r²SCAN, G₀W₀'s two edge states lie 0.10 eV farther apart than r²SCAN's own band edges.", "On 128 k-points, with the screening and the empty bands cut off at 100 eV, G₀W₀'s gap is an unconverged 1.82 eV. Extrapolating the mesh, from 64 and 128 points, changes that by +0.02 eV. Extrapolating the basis, by runs with harder PAW files and cutoffs of up to 400 eV on a coarser mesh, and by a remainder that is fitted to higher cutoffs in small cells, changes it by +0.32 eV. The numerical error is about ±0.06 eV, mostly from the basis.", "The remaining notes are on the crystal's structure and ground state.", "The crystal lies 48 meV per atom above another structure of this formula, one from the Materials Project in space group Pmc2_1."]}, "run_times": {"this_property": ["G₀W₀@r²SCAN quasiparticle energies with their ground state, 4 runs (10 atoms): from 8 s (4 k-points, 334 bands, 100 eV screening cutoff) to 29 s (4 k-points, 1,286 bands, 260 eV screening cutoff) on 4 vCPUs (AMD EPYC), summing to 78 s.", "G₀W₀@r²SCAN quasiparticle energies with their ground state, 2 runs (10 atoms): 16 s (128 k-points, 334 bands, 100 eV screening cutoff) and 37 s (4 k-points, 2,405 bands, 400 eV screening cutoff) on 16 vCPUs (AMD EPYC).", "r²SCAN single point with band energies (10 atoms, 75 k-points, bands at 17 k-points): 7 s on 4 vCPUs (AMD EPYC).", "r²SCAN+SOC single point with band energies (10 atoms, 75 k-points, with a search for the band edges over many further k-points): 11 s on 16 vCPUs (AMD EPYC).", "Together these used 23 vCPU-minutes."]}}